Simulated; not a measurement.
{"formula": "BaPtAg2In4", "space_group": "R-3m", "property": "orbital make-up of the electronic states", "method": {"name": "r²SCAN, with Löwdin's projections of the states", "program": "our DFT code", "known_error": "In our tests on 61 crystals, our DFT code and VASP agreed within 0.05 eV on a centre and 1 point on a share nine times in ten, but another choice of orbitals often changes a share by 10 to 60% of itself, and typically moves a centre by 0.1 eV, or by 0.3 for an early metal's d and 0.7 for a metal's p."}, "notes": ["Our DFT code projects the states on free atoms' orbitals, made orthogonal by Löwdin's method, and our own script averages over energy, so counts and shares are approximate.", "A shell's centre is the mean energy of the middle 80% of its filled states, over all its element's atoms, and its marks are the means around their 10% and 90% points. Its count includes its share of the bonds, so a formally empty shell has one too.", "Energies are from the Fermi level, and states are counted down to −12 eV, or −17 for Ba 5p, In 5s and In 5p. A shell may have gaps between its marks, so its centre is a mean and needn't be a level. Weight in a distant band can pull a mark far out, and the centre too.", "Densities of states are of both spins, and are converged to about 5%, except beside narrow peaks and in dips. Those at the Fermi level are averaged over about 0.1 eV, so beside a steep edge they take in its tail.", "The rest of the states lies in shells that aren't named, such as most elements' outer s, or in no orbital, as between the atoms. Most metals' empty p shells aren't projected on, so their neighbours' counts and shares take in part of that weight.", "The empty d shell of Ba is projected on for the shares, and not for the counts.", "The d shell of Ba is wide enough to take in part of the neighbours' states, so its weight at the Fermi level can be too high.", "These states are calculated without spin–orbit coupling, which would split Ba 5p, In 5p and Pt 5d."], "values": {"filled_shells": {"Ba 5p": {"electrons_per_atom": 5.9, "centre_eV": -14.07, "lower_mark_eV": -14.3, "upper_mark_eV": -14.0}, "Pt 5d": {"electrons_per_atom": 9.1, "centre_eV": -3.34, "lower_mark_eV": -5.0, "upper_mark_eV": -1.9}, "Ag 4d": {"electrons_per_atom": 9.8, "centre_eV": -5.26, "lower_mark_eV": -6.1, "upper_mark_eV": -4.3}, "In 5s": {"electrons_per_atom": 1.3, "centre_eV": -5.58, "lower_mark_eV": -8.5, "upper_mark_eV": -1.4}, "In 5p": {"electrons_per_atom": 2.3, "centre_eV": -3.09, "lower_mark_eV": -7.4, "upper_mark_eV": -0.5}}, "states_at_the_fermi_level_per_eV_per_atom": 0.38, "mean_states_per_eV_per_atom_in_ranges_from_the_fermi_level": {"−1.5 to 0 eV": 0.38, "−0.3 to 0 eV": 0.36, "0 to 0.3 eV": 0.39, "0 to 1.5 eV": 0.33}, "shares_at_the_fermi_level_percent": {"In 5p": 54, "Ba 5d": 18, "Pt 5d": 8, "In 5s": 8, "Ag 4d": 4, "the rest": 9}, "states_at_the_fermi_level_per_eV_per_atom_of_its_element": {"Ba 5d": 0.55, "Pt 5d": 0.23, "Ag 4d": 0.056, "In 5s": 0.057, "In 5p": 0.41}}, "structure": {"cell": {"a": 4.679, "c": 31.221}, "sites": [["Ba", "3a", 0, 0, 0], ["Pt", "3b", 0, 0, 0.5], ["Ag", "6c", 0, 0, 0.2383], ["In", "6c", 0, 0, 0.136], ["In", "6c", 0, 0, 0.4082]], "relaxed_in": "r²SCAN", "starting_structure": "a calculated one from the Alexandria database"}, "ground_state": {"method": "r²SCAN", "program": "our DFT code", "energy_above_hull_meV_per_atom": 118, "magnetic_order": "none"}, "notes_on_the_results": {"notes": ["Within 1.5 eV of the Fermi level the density of states, per eV and atom and averaged over about 0.1 eV, is highest (0.57) at the upper end of that range. Within 1.5 eV of the Fermi level it is lowest (0.23) at +1.20 eV."]}, "run_times": {"this_property": ["Our DFT code, r²SCAN single point with density of states, 2 runs (8 atoms, 9×9×9 k-mesh, 16×16×16 k-mesh for the density of states): 42 to 57 s each on 16 vCPUs (Intel Xeon).", "Of these, the runs added for the analysis of the shells (methods run: r²SCAN) used 15 vCPU-minutes.", "Of these, the runs added for the analysis of the Fermi level (methods run: r²SCAN) used 11 vCPU-minutes.", "A calculation may also rest on runs that weren't added for it."]}}